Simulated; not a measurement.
{"formula": "Zr5Fe4Ir", "space_group": "P4/mmm", "property": "orbital make-up of the electronic states", "method": {"name": "r²SCAN, with Löwdin's projections of the states", "program": "our DFT code", "known_error": "In our tests on 61 crystals, our DFT code and VASP agreed within 0.05 eV on a centre and 1 point on a share nine times in ten, but another choice of orbitals often changes a share by 10 to 60% of itself, and typically moves a centre by 0.1 eV, or by 0.3 for an early metal's d and 0.7 for a metal's p."}, "notes": ["Our DFT code projects the states on free atoms' orbitals, made orthogonal by Löwdin's method, and our own script averages over energy, so counts and shares are approximate.", "A shell's centre is the mean energy of the middle 80% of its filled states, over all its element's atoms, and its marks are the means around their 10% and 90% points. Its count includes its share of the bonds, so a formally empty shell has one too.", "Energies are from the Fermi level, and states are counted down to −12 eV, or −17 for Zr 4d. A shell may have gaps between its marks, so its centre is a mean and needn't be a level. Weight in a distant band can pull a mark far out, and the centre too.", "Densities of states are of both spins, and are converged to about 5%, except beside narrow peaks and in dips. Those at the Fermi level are averaged over about 0.1 eV, so beside a steep edge they take in its tail.", "The rest of the states lies in shells that aren't named, such as most elements' outer s, or in no orbital, as between the atoms. Most metals' empty p shells aren't projected on, so their neighbours' counts and shares take in part of that weight.", "These states are calculated without spin–orbit coupling, which would split Ir 5d.", "The remaining notes are on the crystal's structure and ground state.", "r²SCAN puts the magnetic metals Cr, Fe and Co too low in energy beside many of their compounds, so one that has been made can seem unstable, most of all where that element is among its competing phases.", "r²SCAN can give a metal moments that are too large, or that the real one lacks, and can choose the wrong order."], "caution": "The crystal's structure or ground state is in some doubt; see the notes after the results.", "structure": {"cell": {"a": 3.227, "c": 16.231}, "sites": [["Zr", "1a", 0, 0, 0], ["Zr", "2g", 0, 0, 0.1999], ["Zr", "2g", 0, 0, 0.395], ["Ir", "1d", 0.5, 0.5, 0.5], ["Fe", "2h", 0.5, 0.5, 0.0996], ["Fe", "2h", 0.5, 0.5, 0.3013]], "relaxed_in": "r²SCAN", "starting_structure": "a guess, made by putting other elements into a known structure and scaling its cell"}, "values": {"filled_shells": {"Zr 4d": {"electrons_per_atom": 3.1, "centre_eV": -2.25, "lower_mark_eV": -4.2, "upper_mark_eV": -0.6}, "Ir 5d": {"electrons_per_atom": 8.0, "centre_eV": -3.45, "lower_mark_eV": -4.8, "upper_mark_eV": -1.6}, "Fe 3d": {"electrons_per_atom": 6.8, "centre_eV": -1.83, "lower_mark_eV": -3.2, "upper_mark_eV": -0.5}}, "states_at_the_fermi_level_per_eV_per_atom": 0.73, "mean_states_per_eV_per_atom_in_ranges_from_the_fermi_level": {"−1.5 to 0 eV": 1.13, "−0.3 to 0 eV": 0.91, "0 to 0.3 eV": 0.72, "0 to 1.5 eV": 0.75}, "shares_at_the_fermi_level_percent": {"Fe 3d": 47, "Zr 4d": 29, "Ir 5d": 7, "the rest": 17}, "states_at_the_fermi_level_per_eV_per_atom_of_its_element": {"Zr 4d": 0.43, "Ir 5d": 0.49, "Fe 3d": 0.86}}, "ground_state": {"method": "r²SCAN", "program": "our DFT code", "energy_above_hull_meV_per_atom": 127, "magnetic_order": "ferrimagnetic", "kind_of_order_is_decided_in_this_method": false}, "notes_on_the_results": {"notes": ["Within 1.5 eV of the Fermi level the density of states, per eV and atom and averaged over about 0.1 eV, is highest (1.40) at the lower end of that range. Within 1.5 eV of the Fermi level it is lowest (0.55) at +0.55 eV.", "The remaining notes are on the crystal's structure and ground state.", "The magnetic order is undecided, since the lowest states are too close to rank with confidence."]}, "run_times": {"this_property": ["Our DFT code, r²SCAN single point with density of states, 2 runs (10 atoms, 1,600-point k-mesh for the density of states, spin-polarised): 38 s (363 k-points) and 1.8 min (1,156 k-points) on 16 vCPUs (AMD EPYC)."]}}